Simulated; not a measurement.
{"title": "Co-reactant's ligand exchange, on α-cristobalite SiO₂(101) with 4.9 single silanols per nm²: first CrCp₂ binds at O–H and loses Cp as CpH; and in this step H₂O replaces the grafted group's Cp with OH, releasing CpH", "sort": "co-reactant's ligand exchange", "process": "Steps of this sort occur in a co-reactant's half-cycle of atomic layer deposition. These molecules and this surface are one of many combinations that were calculated for comparison, and need not be a working process.", "equation": "O–Cr(C₅H₅)* + H₂O → O–Cr(OH)* + CpH", "notation": "A star marks what is bound to the surface. The atoms before a grafted atom count the surface's hydrogens that its ligands have taken, and it may be bonded to more. Cp is cyclopentadienyl.", "surface": "α-cristobalite SiO₂(101) with 4.9 single silanols per nm², carrying the product of O–H* + CrCp₂ → O–Cr(C₅H₅)* + CpH. Its Cr atom is bonded to one O and one OH of the face's own", "molecules": ["CrCp₂, bis(cyclopentadienyl)chromium", "H₂O, water", "CpH, cyclopentadiene"], "series": [{"series": "on α-cristobalite SiO₂(101) with 4.9 single silanols per nm²: first M(C₅H₅)₂ binds at O–H and loses Cp as CpH; and in this step H₂O replaces the grafted group's Cp with OH, releasing CpH", "what_changes": "the central atom M", "here": "Cr"}], "method": {"slab": "The slab was cut from the bulk crystal, with two sheets of tetrahedra. Its lowest layers are held at the bulk's places, and their cut bonds are capped with H. Its top was annealed with the learned potential PET-MAD-S 1.6, and r²SCAN+rVV10 then chose among several forms. The cell has r²SCAN+rVV10's own lattice constants. For this record DFT relaxed all but the 40 held atoms of the slab's 122 (CrSi₃₂C₅H₂₀O₆₄), in a periodic cell of 12.86 by 12.86 Å at 99° (1.63 nm²) that is 25 Å high.", "dft": "Plane-wave PAW DFT in our DFT code, with a cutoff of 540 eV (around which the plane waves fade out), the Γ point alone, Gaussian smearing of 0.01 eV and a dipole correction. Each gas is one molecule in a box, at the same cutoff. Structures were converged on r²SCAN+rVV10's own forces, to 0.03 eV/Å unless a doubt says otherwise, by our optimiser, in which a learned potential only chooses the next point. Each energy is then a single point with a search for lower electronic states, magnetic ones included. The values in HSE06-D3(BJ), rev-vdW-DF2, RPBE and ωB97M-V are such single points on r²SCAN+rVV10's structures, and not those methods' own minima or saddles. RPBE has no dispersion term, so can put a state that dispersion binds, as it does a large adsorbed molecule, far too high.", "search": "Paths were searched with the potential PET-MAD (PET-MAD-S 1.6, learned from r²SCAN without spin), with D3(BJ) added. From 5 choices of reacting atoms it relaxed 199 poses with the bonds half made, tried to climb from 19 of them to saddles, and drove the bonds from 20 other starts, and found 27 paths, repeats included. The choices were of these sorts: at the grafted Cr, with the molecule's hydrogen going straight to the C₅H₅; at the grafted Cr, with the molecule's proton passed on by an OH bonded to one Si; at the grafted Cr, with the molecule's proton passed on by an OH bonded to one Cr and one Si. A second learned potential made 139 further searches for saddles and relaxed 200 poses of the adsorbed gas. The path that is given began as the second potential's proposal. 8 of the lowest paths were then tried in DFT. The record gives one that runs downhill from the gas if there is one, and otherwise the lowest, preferring those without side reactions. Each saddle has a negative curvature in DFT, and was followed down on both sides. A lower path, or another reaction altogether, may exist. Any barrier between the gas and the path's start wasn't searched for in DFT.", "zero_point_terms": "They are harmonic, from the vibrations of 17 atoms at and around the reacting bonds, with all the others held. Each is for r²SCAN+rVV10's own states, and needn't suit a method whose value is between others.", "warnings": "The optimiser's points go through the program's interface for dynamics, which can warn of a trajectory's energy whenever the search jumps to an unrelated structure. A real change of electronic state at a given structure shows against its single point, and is then listed as a doubt."}, "known_errors": ["This sort of step missed our check against measurements. Against 4 measured apparent activation energies, of silanes with silica's OH and of water with Al–CH₃, with zero-point terms added, r²SCAN+rVV10 was off by 0.27 eV on average (31% of their mean size), and too low in 2. On the same structures the error was 0.26 eV (30%) in HSE06-D3(BJ), 0.28 eV (33%) in rev-vdW-DF2, 0.48 eV (56%) in RPBE. Of 5 differences over 0.3 eV between those cases, r²SCAN+rVV10 had the right sign in 3, and was off by 0.45 eV (55%) on average. One reference was measured in supercritical CO₂, and one is our slope through two measured rates. No barrier of a metal precursor, or on a nitride, was checked. As a rough test of energies, one molecule's ligand exchanges in r²SCAN+rVV10 released this share of a whole cycle's measured heat, which includes the film's condensation: 72% for Al₂O₃.", "In 97 random steps of this kind, searched with one potential, a second search with twice the tries found a path more than 0.1 eV lower, or one with no barrier, in 16, where barriers averaged 0.9 eV. Three slower ones hadn't ended, and neither search can find a mechanism that wasn't among its routes.", "On our structures, mostly of non-metals, VASP's single points repeated 133 of r²SCAN+rVV10's barriers to 0.008 eV on average (1% of their mean size), and 159 reaction energies to 0.012 eV (1%). A finer k-mesh moved such values by under 0.01 eV on average (under 1%), and by 0.17 eV at most.", "Energies are electronic ones, extrapolated to no smearing, with no zero-point, thermal or entropy terms and no spin–orbit coupling. They hold for this slab and coverage, and the slab's size wasn't varied for this case."], "doubts": ["Some of these results are doubtful; see the notes after them."], "reacting_bonds": {"site_and_mechanism": "at the grafted Cr, with the molecule's proton passed on by an OH bonded to one Si", "bonds_to_form": ["Cr112–O123", "H124–O97", "H101–C113"], "bonds_to_break": ["O123–H124", "O97–H101"], "bonds_free_to_break_or_stay": ["Cr112–C113", "Cr112–C114", "Cr112–C115", "Cr112–C116", "Cr112–C117"]}, "outcome": "Two saddles were found on the path. The path's largest rise is from the adsorbed complex to the products apart.", "values": [{"quantity": "barrier", "definition": "The energy of saddle 2 less that of the adsorbed complex. It's the path's largest rise from a minimum to a later saddle. The path itself starts 0.04 eV above the latter, and no barrier between those two was calculated.", "eV": {"r²SCAN+rVV10": 0.98, "HSE06-D3(BJ)": 1.09, "rev-vdW-DF2": 1.01, "RPBE": 1.29, "ωB97M-V": 1.26}, "agreement": "The slab's 4 methods with dispersion span 0.28 eV, or 29% of r²SCAN+rVV10's value.", "zero_point_term_to_add_eV": {"r²SCAN+rVV10": -0.16}}, {"quantity": "saddle's energy from the gas", "definition": "The energy of saddle 2 less that of the reactants apart. It's negative where the saddle lies below the gas's level.", "eV": {"r²SCAN+rVV10": 0.1, "HSE06-D3(BJ)": 0.26, "rev-vdW-DF2": 0.19, "RPBE": 0.79, "ωB97M-V": 0.45}, "agreement": "The slab's 4 methods with dispersion agree on the sign, and span 0.35 eV. RPBE, without dispersion, has the same sign as r²SCAN+rVV10.", "zero_point_term_to_add_eV": {"r²SCAN+rVV10": -0.03}}, {"quantity": "reverse barrier", "definition": "The energy of saddle 2 less that of the path's end. It's the largest such rise on the way back from the path's end.", "eV": {"r²SCAN+rVV10": 0.7, "HSE06-D3(BJ)": 0.72, "rev-vdW-DF2": 0.72, "RPBE": 0.82, "ωB97M-V": 0.9}, "agreement": "The slab's 4 methods with dispersion span 0.20 eV, or 29% of r²SCAN+rVV10's value.", "zero_point_term_to_add_eV": {"r²SCAN+rVV10": -0.11}}, {"quantity": "largest rise", "definition": "Each method's own largest rise from one state to a later one, between the reactants and the products, among the states that it calculated. In r²SCAN+rVV10 it's from the adsorbed complex to the products apart.", "eV": {"r²SCAN+rVV10": 1.61, "HSE06-D3(BJ)": 1.53, "rev-vdW-DF2": 1.48, "RPBE": 1.29, "ωB97M-V": 1.54}, "agreement": "The slab's 4 methods with dispersion span 0.13 eV, or 8% of r²SCAN+rVV10's value.", "zero_point_term_to_add_eV": {"r²SCAN+rVV10": -0.12}}, {"quantity": "adsorption energy", "definition": "The energy of the adsorbed complex less that of the reactants apart. It's negative where the gas binds. The value includes a change of the surface's own, in which O104–Cr112 parted. Only places near the reacting sites were searched.", "eV": {"r²SCAN+rVV10": -0.89, "HSE06-D3(BJ)": -0.83, "rev-vdW-DF2": -0.82, "RPBE": -0.5, "ωB97M-V": -0.81}, "agreement": "The slab's 4 methods with dispersion agree on the sign, and span 0.08 eV, or 9% of r²SCAN+rVV10's value. RPBE, without dispersion, has the same sign as r²SCAN+rVV10.", "zero_point_term_to_add_eV": {"r²SCAN+rVV10": 0.13}}, {"quantity": "reaction energy", "definition": "The energy of the products apart less that of the reactants apart. It's negative where the step releases energy. The surface after was relaxed from this path's end, and may not be in its lowest form.", "eV": {"r²SCAN+rVV10": 0.72, "HSE06-D3(BJ)": 0.7, "rev-vdW-DF2": 0.66, "RPBE": 0.43, "ωB97M-V": 0.73}, "agreement": "The slab's 4 methods with dispersion agree on the sign, and span 0.07 eV, or 10% of r²SCAN+rVV10's value. RPBE, without dispersion, has the same sign as r²SCAN+rVV10.", "zero_point_term_to_add_eV": {"r²SCAN+rVV10": 0.02}}, {"quantity": "reaction energy before anything leaves", "definition": "The energy of the path's end less that of the reactants apart.", "eV": {"r²SCAN+rVV10": -0.6, "HSE06-D3(BJ)": -0.47, "rev-vdW-DF2": -0.52, "RPBE": -0.03, "ωB97M-V": -0.45}, "agreement": "The slab's 4 methods with dispersion agree on the sign, and span 0.15 eV, or 25% of r²SCAN+rVV10's value.", "zero_point_term_to_add_eV": {"r²SCAN+rVV10": 0.08}}, {"quantity": "desorption energy of what leaves", "definition": "The energy of the products apart less that of the path's end. It includes the surface's relaxation afterwards, and no barrier to it was searched for.", "eV": {"r²SCAN+rVV10": 1.32, "HSE06-D3(BJ)": 1.17, "rev-vdW-DF2": 1.18, "RPBE": 0.46, "ωB97M-V": 1.18}, "agreement": "The slab's 4 methods with dispersion agree on the sign, and span 0.15 eV, or 11% of r²SCAN+rVV10's value. RPBE, without dispersion, has the same sign as r²SCAN+rVV10.", "zero_point_term_to_add_eV": {"r²SCAN+rVV10": -0.06}}], "rate_constants": {"about": "log₁₀ of rates in s⁻¹ over one saddle at one site, by harmonic transition-state theory. Each takes its method's energies, and r²SCAN+rVV10's quantum vibrations of the atoms that the zero-point terms cover, with those under 50 cm⁻¹ raised to that. The spread is that of the methods with dispersion. It isn't the whole error, since tunnelling, other paths, anharmonic motion and the other atoms' entropy are left out. None is given where a barrier is too low for the theory, or from a molecule that the method binds by under 3kT. They haven't been checked against measurements, and aren't rates of growth or etching.", "tables": [{"of": "From the gas over saddle 2. It's for a free site and an ideal gas at 1 Torr, and holds while adsorbed molecules mostly desorb again. None is given where they would mostly fill the site. The products lie above this saddle, so the whole step can be far slower.", "rates": [{"celsius": 100, "log10_per_second": {"r²SCAN+rVV10": 0.4, "HSE06-D3(BJ)": -1.7, "rev-vdW-DF2": -0.8, "RPBE": -8.9, "ωB97M-V": -4.3}, "spread_in_decades": 4.7}, {"celsius": 200, "log10_per_second": {"r²SCAN+rVV10": 0.5, "HSE06-D3(BJ)": -1.2, "rev-vdW-DF2": -0.5, "RPBE": -6.8, "ωB97M-V": -3.3}, "spread_in_decades": 3.8}, {"celsius": 300, "log10_per_second": {"r²SCAN+rVV10": 0.6, "HSE06-D3(BJ)": -0.8, "rev-vdW-DF2": -0.3, "RPBE": -5.5, "ωB97M-V": -2.5}, "spread_in_decades": 3.1}, {"celsius": 400, "log10_per_second": {"r²SCAN+rVV10": 0.6, "HSE06-D3(BJ)": -0.6, "rev-vdW-DF2": -0.1, "RPBE": -4.5, "ωB97M-V": -2.0}, "spread_in_decades": 2.6}]}, {"of": "From the adsorbed complex over saddle 2. The molecule can desorb instead, so this doesn't rank gases by how readily they react. The products lie above this saddle, so the whole step can be far slower.", "rates": [{"celsius": 100, "log10_per_second": {"r²SCAN+rVV10": 0.7, "HSE06-D3(BJ)": -0.7, "rev-vdW-DF2": 0.3, "RPBE": -3.4, "ωB97M-V": -3.0}, "spread_in_decades": 3.7}, {"celsius": 200, "log10_per_second": {"r²SCAN+rVV10": 3.0, "HSE06-D3(BJ)": 2.0, "rev-vdW-DF2": 2.7, "RPBE": -0.2, "ωB97M-V": 0.1}, "spread_in_decades": 2.9}, {"celsius": 300, "log10_per_second": {"r²SCAN+rVV10": 4.6, "HSE06-D3(BJ)": 3.7, "rev-vdW-DF2": 4.3, "RPBE": 1.9, "ωB97M-V": 2.1}, "spread_in_decades": 2.5}, {"celsius": 400, "log10_per_second": {"r²SCAN+rVV10": 5.6, "HSE06-D3(BJ)": 4.9, "rev-vdW-DF2": 5.4, "RPBE": 3.3, "ωB97M-V": 3.6}, "spread_in_decades": 2.0}]}, {"of": "Backwards from the path's end over saddle 2. The molecule can desorb instead, so this doesn't rank gases by how readily they react.", "rates": [{"celsius": 100, "log10_per_second": {"r²SCAN+rVV10": 4.2, "HSE06-D3(BJ)": 4.0, "rev-vdW-DF2": 4.0, "RPBE": 2.6, "ωB97M-V": 1.6}, "spread_in_decades": 2.6}, {"celsius": 200, "log10_per_second": {"r²SCAN+rVV10": 5.9, "HSE06-D3(BJ)": 5.7, "rev-vdW-DF2": 5.8, "RPBE": 4.7, "ωB97M-V": 3.8}, "spread_in_decades": 2.1}, {"celsius": 300, "log10_per_second": {"r²SCAN+rVV10": 7.1, "HSE06-D3(BJ)": 6.9, "rev-vdW-DF2": 6.9, "RPBE": 6.0, "ωB97M-V": 5.3}, "spread_in_decades": 1.8}, {"celsius": 400, "log10_per_second": {"r²SCAN+rVV10": 7.8, "HSE06-D3(BJ)": 7.7, "rev-vdW-DF2": 7.7, "RPBE": 7.0, "ωB97M-V": 6.4}, "spread_in_decades": 1.4}]}]}, "notes": ["A separate search over sites and conformers found no product of this equation alone that lies more than 0.05 eV below this path's.", "HSE06-D3(BJ)'s values are less sure, since the program warned of the surface before the step and the adsorbed complex (dispersion reference change)."], "states": {"about": "All of these are r²SCAN+rVV10's, unless a key names another method. An atom's number is its place in the cell, and a bonded neighbour is any atom within about 1.3 times the sum of the covalent radii, which at a saddle can be a mere contact. Energies count from the surface before the step, with any arriving gas far away. An imaginary wavenumber is from DFT's curvature along a direction that the optimiser's model gave, so its size is a lower limit. Stiff vibrations are the harmonic ones above 1300 cm⁻¹, of the atoms around the reacting bonds alone. Atoms' moments are Hirshfeld's. A slab's gap and edges are those of the whole thin slab at its k-points, surface states and underside included, so they aren't the material's own. Where a molecule has no bound empty level, its LUMO is a state of its box. The dipole is the whole cell's, and is positive where its positive end is on top.", "in_order": [{"state": "the surface before the step", "is": "a minimum", "lengths_Å": {"H101–C113": 3.95, "O97–H101": 0.97, "Cr112–C113": 2.32, "Cr112–C114": 2.26, "Cr112–C115": 2.27, "Cr112–C116": 2.3, "Cr112–C117": 2.29}, "bonded_neighbours_Å": {"O97": "H101 0.97, Si73 1.63", "H101": "O97 0.97", "Cr112": "O98 1.96, O104 2.15, C114 2.26, C115 2.27, C117 2.29, C116 2.30, C113 2.32", "C113": "H118 1.08, C114 1.41, C117 1.42, Cr112 2.32", "C114": "H119 1.08, C113 1.41, C115 1.43, Cr112 2.26", "C115": "H120 1.08, C116 1.41, C114 1.43, Cr112 2.27", "C116": "H121 1.08, C115 1.41, C117 1.43, Cr112 2.30", "C117": "H122 1.08, C113 1.42, C116 1.43, Cr112 2.29"}, "bader_charges_e": {"O97": -1.46, "H101": 0.62, "Cr112": 1.31, "C113": -0.12, "C114": -0.15, "C115": -0.15, "C116": -0.15, "C117": -0.18}, "moments_muB": {"cell": 4.0, "Cr112": 3.65}, "gap_eV": {"r²SCAN+rVV10": 1.82, "HSE06-D3(BJ)": 3.38}, "band_edges_from_the_vacuum_eV": {"r²SCAN+rVV10": {"highest_filled": -3.93, "lowest_empty": -2.1}, "HSE06-D3(BJ)": {"highest_filled": -4.86, "lowest_empty": -1.47}}, "dipole_e_Å": 0.05}, {"state": "the arriving gas", "is": "a molecule of H₂O", "lengths_Å": {"O123–H124": 0.96}, "stiff_vibrations_per_cm": [1642, 3811, 3913], "bonded_neighbours_Å": {"O123": "H124 0.96, H125 0.96", "H124": "O123 0.96"}, "bader_charges_e": {"O123": -1.13, "H124": 0.57}, "homo_lumo_gap_eV": {"r²SCAN+rVV10": 7.22, "HSE06-D3(BJ)": 7.97}}, {"state": "the adsorbed complex", "is": "a minimum off the path, the lowest that was found with the gas whole, which may lie at another site", "energy_eV": -0.89, "lengths_Å": {"O123–H124": 0.98, "O123–Cr112": 2.07, "H124–O104": 1.81}, "bonded_neighbours_Å": {"O104": "H108 0.97, Si81 1.64", "Cr112": "O98 1.95, O123 2.07, C114 2.27, C116 2.28, C115 2.29, C117 2.30, C113 2.32", "O123": "H125 0.98, H124 0.98, Cr112 2.07", "H124": "O123 0.98"}, "bader_charges_e": {"O104": -1.45, "Cr112": 1.31, "O123": -1.24, "H124": 0.64, "sum over the atoms from the gas": 0.03}, "moments_muB": {"cell": 4.0, "Cr112": 3.64}, "gap_eV": {"r²SCAN+rVV10": 2.1, "HSE06-D3(BJ)": 3.36}, "dipole_e_Å": 0.16, "other_bonds_since_the_reactants": "O104–Cr112 parted"}, {"state": "the path's start", "is": "a minimum", "energy_eV": -0.84, "lengths_Å": {"Cr112–O123": 3.83, "H124–O97": 2.69, "H101–C113": 2.48, "O123–H124": 0.97, "O97–H101": 0.97, "Cr112–C113": 2.34, "Cr112–C114": 2.27, "Cr112–C115": 2.28, "Cr112–C116": 2.29, "Cr112–C117": 2.32}}, {"state": "saddle 1", "is": "a saddle", "energy_eV": -0.07, "lengths_Å": {"Cr112–O123": 2.57, "H124–O97": 1.83, "H101–C113": 2.15, "O123–H124": 0.98, "O97–H101": 0.98, "Cr112–C113": 2.76, "Cr112–C114": 2.29, "Cr112–C115": 2.24, "Cr112–C116": 2.66, "Cr112–C117": 2.96}, "angles_deg": {"H124–O123–Cr112": 100, "C113–Cr112–O123": 84, "C114–Cr112–O123": 114, "C115–Cr112–O123": 108, "C116–Cr112–O123": 76, "C117–Cr112–O123": 65, "O123–H124–O97": 146, "H101–O97–H124": 92, "O97–H101–C113": 167, "Cr112–C113–H101": 72}, "imaginary_wavenumber_per_cm": 121, "bonded_neighbours_Å": {"O97": "H101 0.98, Si73 1.64", "H101": "O97 0.98", "Cr112": "O98 1.93, O104 2.18, C115 2.24, C114 2.29", "C113": "H118 1.08, C117 1.41, C114 1.42", "C114": "H119 1.08, C113 1.42, C115 1.43, Cr112 2.29", "C115": "H120 1.08, C116 1.41, C114 1.43, Cr112 2.24", "C116": "H121 1.08, C117 1.41, C115 1.41", "C117": "H122 1.08, C113 1.41, C116 1.41", "O123": "H125 0.96, H124 0.98", "H124": "O123 0.98"}, "bader_charges_e": {"O97": -1.47, "H101": 0.61, "Cr112": 1.35, "C113": -0.15, "C114": -0.17, "C115": -0.19, "C116": -0.12, "C117": -0.09, "O123": -1.24, "H124": 0.64}, "moments_muB": {"cell": 4.0, "Cr112": 3.71}, "gap_eV": {"r²SCAN+rVV10": 1.95, "HSE06-D3(BJ)": 3.66}, "dipole_e_Å": 0.16}, {"state": "intermediate 1", "is": "a minimum", "energy_eV": -0.33, "lengths_Å": {"Cr112–O123": 2.09, "H124–O97": 1.88, "H101–C113": 2.14, "O123–H124": 0.98, "O97–H101": 0.98, "Cr112–C113": 3.13, "Cr112–C114": 2.34, "Cr112–C115": 2.3, "Cr112–C116": 3.09, "Cr112–C117": 3.51}}, {"state": "saddle 2", "is": "a saddle", "energy_eV": 0.1, "lengths_Å": {"Cr112–O123": 2.07, "H124–O97": 1.51, "H101–C113": 1.34, "O123–H124": 1.02, "O97–H101": 1.32, "Cr112–C113": 3.12, "Cr112–C114": 2.35, "Cr112–C115": 2.39, "Cr112–C116": 3.2, "Cr112–C117": 3.58}, "angles_deg": {"H124–O123–Cr112": 96, "C113–Cr112–O123": 73, "C114–Cr112–O123": 97, "C115–Cr112–O123": 89, "C116–Cr112–O123": 64, "C117–Cr112–O123": 58, "O123–H124–O97": 156, "H101–O97–H124": 87, "O97–H101–C113": 175, "Cr112–C113–H101": 66}, "imaginary_wavenumber_per_cm": 1026, "bonded_neighbours_Å": {"O97": "Si73 1.60", "H101": "C113 1.34", "Cr112": "O98 1.93, O123 2.07, O104 2.12, C114 2.35, C115 2.39", "C113": "H118 1.09, H101 1.34, C117 1.45, C114 1.45", "C114": "H119 1.08, C115 1.40, C113 1.45, Cr112 2.35", "C115": "H120 1.08, C114 1.40, C116 1.44, Cr112 2.39", "C116": "H121 1.08, C117 1.38, C115 1.44", "C117": "H122 1.08, C116 1.38, C113 1.45", "O123": "H125 0.97, H124 1.02, Cr112 2.07", "H124": "O123 1.02"}, "bader_charges_e": {"O97": -1.51, "H101": 0.42, "Cr112": 1.42, "C113": -0.18, "C114": -0.16, "C115": -0.17, "C116": -0.08, "C117": -0.06, "O123": -1.26, "H124": 0.66}, "moments_muB": {"cell": 4.0, "Cr112": 3.7}, "gap_eV": {"r²SCAN+rVV10": 2.89, "HSE06-D3(BJ)": 4.47}, "dipole_e_Å": 0.38}, {"state": "the path's end", "is": "a minimum", "energy_eV": -0.6, "lengths_Å": {"Cr112–O123": 1.93, "H124–O97": 1.01, "H101–C113": 1.1, "O123–H124": 1.55, "O97–H101": 3.2, "Cr112–C113": 3.25, "Cr112–C114": 2.36, "Cr112–C115": 2.35, "Cr112–C116": 3.18, "Cr112–C117": 3.61}, "bonded_neighbours_Å": {"O97": "H124 1.01, Si73 1.60", "H101": "C113 1.10", "Cr112": "O123 1.93, O98 1.96, O104 2.13, C115 2.35, C114 2.36", "C113": "H101 1.10, H118 1.10, C117 1.49, C114 1.50", "C114": "H119 1.08, C115 1.38, C113 1.50, Cr112 2.36", "C115": "H120 1.08, C114 1.38, C116 1.46, Cr112 2.35", "C116": "H121 1.08, C117 1.35, C115 1.46", "C117": "H122 1.08, C116 1.35, C113 1.49", "O123": "H125 0.96, Cr112 1.93", "H124": "O97 1.01"}, "bader_charges_e": {"O97": -1.54, "H101": 0.07, "Cr112": 1.45, "C113": 0.01, "C114": -0.14, "C115": -0.14, "C116": -0.04, "C117": -0.04, "O123": -1.26, "H124": 0.67}, "moments_muB": {"cell": 4.0, "Cr112": 3.62}, "gap_eV": {"r²SCAN+rVV10": 1.97, "HSE06-D3(BJ)": 3.6}, "dipole_e_Å": 0.57}, {"state": "the surface after the step", "is": "a minimum", "lengths_Å": {"Cr112–O123": 1.9, "H124–O97": 1.0, "O123–H124": 1.58}, "stiff_vibrations_per_cm": [2930, 3856], "bonded_neighbours_Å": {"O97": "H124 1.00, Si73 1.60", "Cr112": "O123 1.90, O98 1.90, O104 2.04", "O123": "H125 0.96, Cr112 1.90", "H124": "O97 1.00"}, "bader_charges_e": {"O97": -1.53, "Cr112": 1.43, "O123": -1.26, "H124": 0.67}, "moments_muB": {"cell": 4.0, "Cr112": 3.73}, "gap_eV": {"r²SCAN+rVV10": 1.78, "HSE06-D3(BJ)": 3.83}, "band_edges_from_the_vacuum_eV": {"r²SCAN+rVV10": {"highest_filled": -5.27, "lowest_empty": -3.49}, "HSE06-D3(BJ)": {"highest_filled": -6.38, "lowest_empty": -2.55}}, "dipole_e_Å": 0.16}, {"state": "the leaving gas", "is": "a molecule of C₅H₆", "lengths_Å": {"H101–C113": 1.1}, "bonded_neighbours_Å": {"H101": "C113 1.10", "C113": "H101 1.10, H118 1.10, C114 1.50, C117 1.50", "C114": "H119 1.08, C115 1.35, C113 1.50", "C115": "H120 1.08, C114 1.35, C116 1.46", "C116": "H121 1.08, C117 1.35, C115 1.46", "C117": "H122 1.08, C116 1.35, C113 1.50"}, "bader_charges_e": {"H101": 0.03, "C113": 0.02, "C114": -0.05, "C115": -0.04, "C116": -0.04, "C117": -0.05}, "homo_lumo_gap_eV": {"r²SCAN+rVV10": 4.15, "HSE06-D3(BJ)": 5.0}}]}, "structures": {"about": "Positions in Å of the reacting groups and the atoms that hold them, with the vacuum along +z. The slab is periodic in its plane, so two bonded atoms may be printed a cell apart. The minima and saddles are r²SCAN+rVV10's.", "the path's start": "Si73 4.91 7.43 12.40; O97 5.08 8.07 13.89; O98 1.58 11.48 13.72; H101 4.32 8.48 14.31; O104 4.70 11.61 14.23; Cr112 2.89 10.91 15.05; C113 2.57 8.81 16.04; C114 1.48 9.67 16.32; C115 1.95 10.75 17.12; C116 3.34 10.59 17.27; C117 3.73 9.40 16.60; H118 2.51 7.87 15.50; H119 0.46 9.52 16.00; H120 1.35 11.56 17.51; H121 4.01 11.25 17.81; H122 4.73 9.00 16.56; O123 6.67 10.40 15.40; H124 7.01 9.60 14.97; H125 7.46 10.94 15.55", "saddle 1": "Si73 4.87 7.41 12.39; O97 4.90 8.02 13.91; O98 1.75 11.32 13.79; H101 4.12 7.85 14.46; O104 4.66 11.76 14.23; Cr112 3.04 10.51 14.98; C113 2.45 7.94 15.81; C114 1.48 8.96 15.60; C115 1.64 9.94 16.63; C116 2.73 9.53 17.44; C117 3.21 8.30 16.94; H118 2.49 7.01 15.27; H119 0.67 8.93 14.89; H120 0.98 10.78 16.81; H121 3.10 10.06 18.31; H122 4.02 7.72 17.36; O123 5.43 9.92 15.74; H124 5.61 9.16 15.15; H125 5.38 9.57 16.63", "saddle 2": "Si73 4.86 7.42 12.45; O97 4.80 7.97 13.96; O98 1.76 11.20 13.86; H101 3.79 7.63 14.73; O104 4.73 11.75 14.21; Cr112 3.22 10.41 14.86; C113 2.75 7.41 15.55; C114 1.88 8.56 15.42; C115 1.98 9.33 16.58; C116 2.84 8.64 17.50; C117 3.27 7.48 16.90; H118 2.47 6.46 15.09; H119 1.15 8.70 14.64; H120 1.38 10.20 16.81; H121 3.11 8.99 18.49; H122 3.94 6.75 17.34; O123 4.97 9.70 15.72; H124 5.16 8.98 15.02; H125 4.76 9.22 16.53", "the path's end": "Si73 4.99 7.43 12.46; O97 5.44 7.88 13.94; O98 1.54 11.47 13.75; H101 2.59 7.28 15.28; O104 4.59 11.67 14.16; Cr112 2.91 10.54 14.81; C113 1.81 7.70 15.93; C114 1.25 9.00 15.46; C115 1.36 9.92 16.48; C116 2.03 9.30 17.61; C117 2.30 8.01 17.31; H118 1.02 6.93 15.94; H119 0.62 9.09 14.59; H120 0.89 10.90 16.49; H121 2.27 9.81 18.53; H122 2.81 7.30 17.94; O123 4.41 9.58 15.55; H124 4.99 8.54 14.55; H125 4.29 9.16 16.41"}, "notes_on_the_results": {"doubts": ["Another proposed path, which might be lower, came to nothing in DFT. The path has a hump, at which no saddle was found. "]}, "run_times": ["search for the lowest product with the learned potential PET-MAD and D3(BJ), 2 runs (125 to 133 atoms): 485 to 593 s each on 16 vCPUs (AMD EPYC).", "first guesses at the step's saddles with the learned potential PET-MAD and D3(BJ), 2 runs (125 to 133 atoms): 383 to 388 s each on 16 vCPUs (AMD EPYC, Intel Xeon).", "relaxations with a learned potential, and not DFT, 3 runs (114 to 125 atoms): 29 to 44 s each on one shared H100.", "checks of the proposed structures with the learned potential PET-MAD and D3(BJ), 3 runs (125 to 133 atoms): 78 to 462 s each on 8 vCPUs (AMD EPYC, Intel Xeon).", "r²SCAN+rVV10 relaxation in our DFT code, with the learned potential PET-MAD choosing the steps, 17 runs (112 to 125 atoms): 32 to 1,859 s each on 16 vCPUs (AMD EPYC, Intel Xeon).", "r²SCAN+rVV10 single point in our DFT code, with a search for lower electronic states, 22 runs (112 to 125 atoms): 43 to 487 s each on 16 vCPUs (AMD EPYC, Intel Xeon, Intel Xeon 6975P-C, Intel Xeon Platinum 8488C).", "r²SCAN+rVV10 relaxation of a molecule in our DFT code, with the learned potential PET-MAD choosing the steps (21 atoms): 165 s on 16 vCPUs (Intel Xeon).", "r²SCAN+rVV10 single point of a molecule in our DFT code, with a search for lower electronic states (21 atoms): 56 s on 16 vCPUs (AMD EPYC).", "search for the step's paths with the learned potential PET-MAD and D3(BJ) (125 atoms): 5,427 s on 16 vCPUs (Intel Xeon).", "searches for saddles and their ends with a learned potential, and not DFT, 3 runs (125 atoms): 39 to 613 s each on one shared H100.", "turning groups about their bonds, with no energies: 2 s on 4 vCPUs (Intel Xeon).", "r²SCAN+rVV10 relaxation of a molecule in our DFT code, with the learned potential PET-MAD choosing the steps, 3 runs (3 to 11 atoms): 12 to 42 s each on 8 vCPUs (AMD EPYC).", "r²SCAN+rVV10 single point of a molecule in our DFT code, with a search for lower electronic states, 3 runs (3 to 11 atoms): 15 to 53 s each on 8 vCPUs (AMD EPYC).", "r²SCAN+rVV10 search for saddles and their ends in our DFT code, with the learned potential PET-MAD choosing the steps, 3 runs (125 atoms): 2,011 to 22,539 s each on 16 vCPUs (AMD EPYC, Intel Xeon).", "rev-vdW-DF2 single point of a molecule in our DFT code, with a search for lower electronic states, 2 runs (3 to 11 atoms): 11 to 50 s each on 8 vCPUs (AMD EPYC, Intel Xeon).", "RPBE single point of a molecule in our DFT code, with a search for lower electronic states, 2 runs (3 to 11 atoms): 6 to 10 s each on 8 vCPUs (AMD EPYC, AMD EPYC 9755).", "HSE06-D3(BJ) single point of a molecule in our DFT code, with a search for lower electronic states, 2 runs (3 to 11 atoms): 12 to 60 s each on 8 vCPUs (AMD EPYC, Intel Xeon).", "ωB97M-V single point of a molecule in our DFT code, with a search for lower electronic states, 2 runs (3 to 11 atoms): 34 to 170 s each on 8 vCPUs (AMD EPYC, Intel Xeon).", "rev-vdW-DF2 single point in our DFT code, with a search for lower electronic states (122 atoms): 167 s on 16 vCPUs (Intel Xeon Platinum 8488C).", "RPBE single point in our DFT code, with a search for lower electronic states (122 atoms): 82 s on 16 vCPUs (Intel Xeon 6975P-C).", "HSE06-D3(BJ) single point in our DFT code, with a search for lower electronic states (122 atoms): 20 s on one H100.", "ωB97M-V single point in our DFT code, with a search for lower electronic states (122 atoms): 58 s on one H100.", "rev-vdW-DF2 single points on 5 structures in our DFT code, with a search for lower electronic states (125 atoms): 491 s on 16 vCPUs (AMD EPYC).", "RPBE single points on 5 structures in our DFT code, with a search for lower electronic states (125 atoms): 405 s on 16 vCPUs (AMD EPYC).", "HSE06-D3(BJ) single points on 5 structures in our DFT code, with a search for lower electronic states (125 atoms): 90 s on one H100.", "ωB97M-V single points on 5 structures in our DFT code, with a search for lower electronic states (125 atoms): 266 s on one H100.", "r²SCAN+rVV10 force constants by finite differences in our DFT code, 6 runs (114 to 125 atoms): 687 to 4,462 s each on 16 vCPUs (AMD EPYC, Intel Xeon).", "r²SCAN+rVV10 force constants by finite differences in our DFT code, 2 runs (3 to 11 atoms): 35 to 595 s each on 8 vCPUs (AMD EPYC, Intel Xeon)."]}